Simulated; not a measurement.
{"formula": "ScHf2P", "space_group": "Cmcm", "property": "electric field gradients and quadrupole couplings", "method": {"name": "r²SCAN", "program": "dft", "known_error": "In our tests on 74 crystals, none a known magnet or with a U, 83 quadrupole couplings lay typically 10% from the measured ones, but small ones can be far off, and in four salts with nearly degenerate d orbitals Fe's Mössbauer splittings were mostly 1.6 to 3 times too large."}, "notes": ["The gradients are for atoms at rest. Vzz is the tensor's principal value of largest size. A coupling is the size of eQVzz/h, for the isotope's tabulated quadrupole moment Q (Stone, IAEA, INDC(NDS)-0833, 2021).", "Spin–orbit coupling is left out, which can move the gradients at and beside Hf. In our tests it moved some heavy elements' by next to nothing, and Bi's in Bi₂Se₃ by over half.", "The gradients are those of the magnetic state, whose order, uneven filling of the orbitals or slight distortion can give a site a gradient or an asymmetry that the structure's symmetry forbids. Where it makes a site's atoms differ, the largest is given. An NQR line leaves out the hyperfine field of that order, which would split it."], "caution": "Some of these results are doubtful; see the notes after them.", "values": {"sites": {"Sc": {"Vzz_1e21_V_per_m2": 2.71, "asymmetry": 0.84, "Vzz_axis": "along b", "isotope": "45Sc", "quadrupole_coupling_size_MHz": 14.4, "highest_NQR_line_MHz": 2.86}, "Hf": {"Vzz_1e21_V_per_m2": -2.69, "asymmetry": 0.32, "isotope": "177Hf", "quadrupole_coupling_size_MHz": 219, "highest_NQR_line_MHz": 46.5}, "P": {"Vzz_1e21_V_per_m2": -2.29, "asymmetry": 0.49}}}, "structure": {"cell": {"a": 3.543, "b": 10.626, "c": 8.309}, "sites": [["Sc", "4c", 0, 0.066, 0.25], ["Hf", "8f", 0, 0.3605, 0.047], ["P", "4c", 0, 0.7649, 0.25]], "relaxed_in": "r²SCAN", "starting_structure": "a calculated one from the Alexandria database"}, "ground_state": {"method": "r²SCAN", "program": "dft", "energy_above_hull_meV_per_atom": 51, "magnetic_order": "ferromagnetic", "kind_of_order_is_decided_in_this_method": false}, "notes_on_the_results": {"notes": ["At Hf and P, a coarser mesh of k-points may change the gradient by up to a quarter, or by 0.04 × 10²¹ V/m² where it is small.", "Where the asymmetry is near 1, Vzz's sign and axis say little.", "The remaining notes are on the crystal's structure and ground state.", "The magnetic order is undecided, since the lowest states are too close to rank with confidence. DFT often gives a metal weak moments that the real one lacks, so this one's may not be real."]}, "run_times": {"this_property": ["r²SCAN single point with electric field gradients, 2 runs (8 atoms, spin-polarised): 88 s (1,176 k-points) and 2.3 min (2,592 k-points) on 16 vCPUs (AMD EPYC)."]}}